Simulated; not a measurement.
{"material": "amorphous SiO₂/largely crystalline HfO₂ with an oxide layer of 75% Y and 25% Sc", "family": "dipole layers between amorphous silica and largely crystalline hafnia", "design": {"dopant": "Y", "codopant": "Sc", "share": 25}, "added_cations_1e14_per_cm2": {"Sc": 1.81, "Y": 5.44}, "method": "Learned potentials made this structure. NEP89 quenched the two films, and PET-MAD relaxed them, and then, with every mass set to 25 u, melted the middle of the stack at 5000 K, held it at 3200 K for 4.5 ps, cooled it to 1400 K in 9 ps and then to 100 K, and relaxed it. r²SCAN at 500 eV (PAW, Γ point, dipole correction) then relaxed it for up to 12 steps, towards 0.12 eV/Å. Atoms tagged 0 stayed where the potentials put them, and those tagged 2 moved as one body. The undoped stacks' and crystalline oxides' values were calculated beforehand in the DFT code, with the same PAW files. A threshold shift is the vacuum step of a blank, which is the same stack with a layer of HfO₂, less this stack's.", "check_against_measurements": "This method missed its check: for six elements, differences between mean shifts were 0.32 V off, where 0.25 was allowed and predicting no change gives 0.44. That supports a large change's direction, and not its size. The other quantities are unchecked. Measured with Sc alone, in other stacks: −0.05 V for a whole film of its oxide, with fixed charge taken out (Adachi et al., ECS Transactions 11(4), 157, 2007). Measured with Y alone, in other stacks: −0.14 V for 0.1 nm of its oxide, and −0.22 V for 0.7 nm (Zheng et al., IEEE Transactions on Electron Devices, 2022).", "limits": "There is no silicon channel, gate metal or fixed charge, and the layer was put at the interface by hand. The potentials have no explicit long-range electrostatics. PET-MAD's energies favour large dipoles more than r²SCAN's do, so it probably exaggerates differences between layers. The slab's free faces can set its gap. The melt's height is fixed by an assumed volume for each oxide, which the added thickness mostly repeats.", "note": "This is one small glass. Its step scatters from glass to glass by 0.6 to 1.2 V, depending on the layer, so only the mean of many is a prediction. A state's shares are as the DFT code divides it among the atoms, and another division would give other shares.", "zero_of_the_shifts": "The blank only adds HfO₂ to HfO₂, which should shift nothing, yet its vacuum step lies 0.26 ± 0.05 V from that of the stack with no layer, for an unknown cause. So the zero of these shifts is unsure by about that much, and those from the blank were mostly more negative than the measured ones.", "threshold_shift_of_all_cells_V": {"mean": -0.371, "standard_error": 0.071, "cells": 128, "mean_from_the_stack_with_no_layer": -0.106}, "r2SCAN": {"vacuum_step_hafnia_less_silica_eV": -1.517, "slab_gap_eV": 4.382, "highest_filled_state_shares": {"O": 0.93, "Si": 0.0, "Hf": 0.01, "Y": 0.05, "Sc": 0.01}, "lowest_empty_state_shares": {"O": 0.39, "Si": 0.0, "Hf": 0.61, "Y": 0.0, "Sc": 0.0}, "threshold_shift_V": 0.77, "largest_force_left_eV_per_angstrom": 0.09, "dopants": {"Sc": {"effective_coordination_number": 4.87, "oxygen_bond_angstrom": 2.098, "share_of_its_oxygens_on_Si": 0.18, "share_of_its_oxygens_on_Hf": 0.64}, "Y": {"effective_coordination_number": 5.08, "oxygen_bond_angstrom": 2.242, "share_of_its_oxygens_on_Si": 0.48, "share_of_its_oxygens_on_Hf": 0.43}}, "Si_O_Si_bridges": 42, "oxygens_on_one_Si": 12, "O_O_bonds": 0}, "structure_from_the_learned_potentials": {"cell_angstrom": [10.5, 10.5, 29.0], "elements": "O Si Si O Si Si O O O O O O O O Si Si O Si O O Si O Si O O O O O O O O O Si Si Si Si O Si O O O O O O O O O Si Si Si O O Si O Si Si Si O O Si O Si O O O O O O O O Si O O O O Hf O Hf Hf O O Hf O O Hf O O O O O O O O O Hf O O O O Hf Hf O Hf Hf Hf O O Hf O Hf O O Hf Hf Hf O Hf O Hf Hf O Hf O O O O O O O O O O O O Hf O O Hf O O Hf Hf O O O O Y Y Sc O Y Y O O O Y O O O O O Sc Y O", "tags": "00111101010010011110101010000111100000111001111110000100010111100000100121211221211121122222111212121221122221222221121211111112212111122221121211111111111111111111", "positions_angstrom": [[3.792, 8.636, 7.672], [7.759, 6.128, 5.94], [9.815, 0.962, 9.356], [6.709, 8.059, 12.571], [10.43, 8.71, 8.871], [1.576, 10.057, 10.754], [2.529, 9.743, 5.743], [3.937, 5.131, 9.815], [0.84, 8.974, 7.547], [9.632, 7.333, 8.973], [9.82, 1.981, 8.075], [0.315, 0.647, 6.055], [0.88, 8.711, 10.171], [5.934, 2.507, 5.649], [5.158, 8.145, 8.414], [7.514, 1.671, 11.406], [0.942, 8.854, 15.101], [3.185, 1.092, 9.171], [3.97, 1.707, 13.059], [5.305, 6.587, 8.031], [1.161, 2.458, 14.187], [7.894, 6.068, 7.55], [4.608, 5.292, 11.274], [7.062, 10.428, 5.603], [6.227, 5.32, 11.004], [6.581, 5.103, 5.491], [7.075, 1.338, 7.801], [5.059, 8.904, 5.366], [7.426, 7.683, 5.53], [5.321, 8.298, 10.046], [1.584, 10.047, 12.318], [6.283, 1.119, 10.481], [7.299, 4.3, 10.391], [0.003, 4.905, 6.078], [1.467, 10.311, 6.828], [2.9, 5.617, 5.872], [6.392, 8.9, 7.671], [5.436, 4.038, 5.957], [3.97, 4.089, 12.123], [4.376, 6.73, 11.949], [6.586, 3.302, 9.353], [0.161, 3.307, 5.925], [8.515, 2.015, 5.752], [8.824, 1.418, 10.534], [10.063, 2.318, 14.371], [0.725, 0.834, 10.135], [3.13, 2.252, 10.378], [0.625, 7.226, 15.132], [6.08, 1.786, 8.985], [7.073, 1.446, 6.183], [10.377, 5.223, 7.677], [4.625, 1.343, 8.381], [3.629, 8.592, 6.037], [8.622, 5.01, 9.802], [6.535, 8.962, 6.032], [9.963, 1.967, 6.455], [4.356, 5.309, 8.296], [1.717, 0.994, 14.77], [9.2, 5.596, 5.357], [3.176, 2.637, 12.003], [3.045, 10.227, 10.036], [5.284, 8.085, 11.706], [9.385, 9.962, 8.889], [1.372, 5.433, 5.404], [4.016, 4.548, 5.285], [2.956, 5.472, 7.498], [5.168, 4.098, 7.572], [2.117, 0.875, 7.902], [1.653, 2.781, 12.645], [3.246, 7.139, 5.465], [9.157, 5.873, 8.53], [7.662, 3.325, 11.666], [4.315, 7.449, 23.715], [4.454, 3.794, 16.124], [0.818, 10.264, 23.67], [6.071, 10.472, 19.483], [4.314, 1.149, 19.829], [0.817, 3.644, 22.18], [4.318, 8.895, 22.193], [9.628, 9.214, 17.788], [6.069, 5.059, 21.698], [2.517, 5.229, 19.59], [9.568, 3.802, 18.075], [4.565, 10.378, 15.081], [4.316, 3.643, 22.182], [4.516, 6.492, 16.512], [2.449, 6.483, 17.9], [6.069, 10.309, 21.708], [0.816, 5.009, 23.655], [7.814, 10.263, 23.669], [7.819, 5.01, 23.655], [2.567, 5.058, 21.699], [7.822, 4.196, 20.068], [0.16, 6.904, 16.651], [2.6, 10.477, 19.489], [7.814, 2.205, 23.711], [9.616, 1.292, 17.526], [7.814, 7.45, 23.713], [5.961, 1.384, 17.894], [6.066, 6.305, 23.285], [7.803, 8.017, 17.915], [4.315, 2.203, 23.713], [0.817, 8.897, 22.195], [2.907, 5.196, 16.24], [7.89, 2.54, 17.922], [2.567, 2.529, 21.898], [9.567, 7.782, 21.903], [7.817, 8.896, 22.194], [9.565, 10.309, 21.713], [5.972, 5.152, 19.679], [6.066, 7.782, 21.902], [2.566, 10.31, 21.71], [9.566, 6.304, 23.285], [9.565, 1.062, 23.294], [2.566, 6.305, 23.285], [0.731, 9.135, 20.008], [9.661, 5.081, 19.618], [0.817, 2.206, 23.709], [9.569, 10.497, 19.447], [6.066, 1.058, 23.292], [2.553, 8.968, 18.104], [0.739, 7.744, 18.37], [4.242, 6.388, 19.719], [7.887, 1.196, 19.543], [0.87, 3.824, 20.014], [6.141, 3.895, 18.15], [0.825, 1.107, 19.584], [9.566, 2.53, 21.899], [4.321, 10.261, 23.667], [4.341, 9.128, 19.994], [4.318, 5.009, 23.655], [9.134, 6.813, 18.837], [0.862, 6.357, 19.842], [2.764, 1.41, 17.792], [4.298, 7.752, 18.223], [9.567, 5.058, 21.697], [6.065, 2.53, 21.898], [7.815, 3.644, 22.18], [2.567, 7.784, 21.903], [4.286, 3.859, 20.019], [4.371, 2.569, 18.381], [2.566, 1.06, 23.292], [7.821, 9.166, 19.911], [0.817, 7.45, 23.714], [6.442, 6.583, 18.446], [7.393, 1.246, 12.944], [8.148, 3.294, 14.016], [9.959, 10.44, 15.607], [0.842, 2.569, 18.25], [2.047, 6.447, 14.903], [2.787, 9.573, 13.944], [6.28, 10.023, 13.807], [9.95, 6.868, 14.086], [7.348, 5.28, 14.271], [1.941, 3.497, 15.202], [6.349, 5.228, 16.254], [5.967, 9.081, 17.959], [7.495, 2.996, 16.015], [2.534, 3.96, 17.979], [4.525, 9.254, 12.521], [7.543, 7.184, 16.14], [8.047, 7.24, 14.187], [3.776, 1.87, 15.25], [8.226, 9.49, 14.775]]}, "structure_after_r2SCAN": {"cell_angstrom": [10.5, 10.5, 29.0], "elements": "O Si Si O Si Si O O O O O O O O Si Si O Si O O Si O Si O O O O O O O O O Si Si Si Si O Si O O O O O O O O O Si Si Si O O Si O Si Si Si O O Si O Si O O O O O O O O Si O O O O Hf O Hf Hf O O Hf O O Hf O O O O O O O O O Hf O O O O Hf Hf O Hf Hf Hf O O Hf O Hf O O Hf Hf Hf O Hf O Hf Hf O Hf O O O O O O O O O O O O Hf O O Hf O O Hf Hf O O O O Y Y Sc O Y Y O O O Y O O O O O Sc Y O", "tags": "00111101010010011110101010000111100000111001111110000100010111100000100121211221211121122222111212121221122221222221121211111112212111122221121211111111111111111111", "positions_angstrom": [[3.792, 8.636, 7.672], [7.759, 6.128, 5.94], [9.815, 0.957, 9.346], [6.82, 8.125, 12.396], [10.433, 8.706, 8.871], [1.575, 10.069, 10.754], [2.529, 9.743, 5.743], [3.918, 5.173, 9.815], [0.84, 8.974, 7.547], [9.627, 7.332, 8.986], [9.82, 1.981, 8.075], [0.315, 0.647, 6.055], [0.893, 8.723, 10.161], [5.934, 2.507, 5.649], [5.158, 8.145, 8.414], [7.493, 1.654, 11.358], [1.056, 8.86, 14.976], [3.186, 1.102, 9.148], [4.041, 1.627, 12.852], [5.305, 6.587, 8.031], [1.262, 2.494, 14.042], [7.894, 6.068, 7.55], [4.676, 5.313, 11.228], [7.062, 10.428, 5.603], [6.268, 5.379, 10.851], [6.581, 5.103, 5.491], [7.075, 1.338, 7.801], [5.059, 8.904, 5.366], [7.426, 7.683, 5.53], [5.314, 8.318, 10.02], [1.561, 10.044, 12.318], [6.265, 1.098, 10.451], [7.302, 4.297, 10.309], [0.003, 4.905, 6.078], [1.467, 10.311, 6.828], [2.9, 5.617, 5.872], [6.392, 8.9, 7.671], [5.436, 4.038, 5.957], [4.142, 4.057, 12.066], [4.482, 6.725, 11.961], [6.578, 3.293, 9.298], [0.161, 3.307, 5.925], [8.515, 2.015, 5.752], [8.814, 1.417, 10.508], [10.174, 2.244, 14.103], [0.719, 0.841, 10.136], [3.138, 2.321, 10.269], [0.792, 7.238, 14.756], [6.071, 1.778, 8.966], [7.073, 1.446, 6.183], [10.377, 5.223, 7.677], [4.625, 1.343, 8.381], [3.629, 8.592, 6.037], [8.666, 4.965, 9.78], [6.535, 8.962, 6.032], [9.963, 1.967, 6.455], [4.356, 5.309, 8.296], [1.849, 1.053, 14.626], [9.2, 5.596, 5.357], [3.28, 2.651, 11.882], [3.05, 10.266, 10.057], [5.351, 8.091, 11.651], [9.386, 9.958, 8.884], [1.372, 5.433, 5.404], [4.016, 4.548, 5.285], [2.956, 5.472, 7.498], [5.168, 4.098, 7.572], [2.117, 0.875, 7.902], [1.781, 2.87, 12.536], [3.246, 7.139, 5.465], [9.157, 5.873, 8.53], [7.601, 3.308, 11.575], [4.578, 7.626, 23.16], [4.608, 3.966, 15.512], [1.081, 10.44, 23.115], [6.341, 10.658, 18.952], [4.564, 1.343, 19.357], [1.08, 3.82, 21.625], [4.581, 9.072, 21.638], [9.901, 9.36, 17.267], [6.333, 5.235, 21.144], [2.762, 5.455, 19.078], [9.881, 3.989, 17.538], [4.655, 10.398, 14.977], [4.58, 3.819, 21.628], [4.74, 6.679, 15.972], [2.74, 6.709, 17.39], [6.332, 10.485, 21.154], [1.08, 5.185, 23.1], [8.078, 10.439, 23.115], [8.082, 5.186, 23.1], [2.831, 5.234, 21.144], [8.076, 4.312, 19.438], [0.41, 6.723, 16.249], [2.848, 10.666, 18.942], [8.078, 2.382, 23.156], [9.759, 1.452, 17.105], [8.078, 7.626, 23.159], [6.242, 1.63, 17.448], [6.329, 6.482, 22.73], [8.044, 8.214, 17.332], [4.578, 2.38, 23.158], [1.08, 9.073, 21.641], [3.116, 5.375, 15.764], [8.136, 2.804, 17.595], [2.831, 2.705, 21.343], [9.83, 7.959, 21.349], [8.08, 9.073, 21.639], [9.829, 10.485, 21.159], [6.199, 5.416, 19.15], [6.329, 7.958, 21.347], [2.83, 10.486, 21.156], [9.829, 6.48, 22.73], [9.828, 1.238, 22.739], [2.83, 6.481, 22.73], [0.998, 9.326, 19.453], [9.926, 5.293, 19.054], [1.08, 2.382, 23.155], [9.821, 10.693, 18.918], [6.33, 1.234, 22.737], [2.81, 9.18, 17.555], [1.017, 7.945, 17.781], [4.472, 6.598, 19.22], [8.132, 1.398, 19.133], [1.138, 4.03, 19.469], [6.273, 4.158, 17.64], [1.095, 1.307, 18.987], [9.829, 2.706, 21.345], [4.584, 10.438, 23.112], [4.624, 9.313, 19.431], [4.581, 5.185, 23.101], [9.29, 6.997, 18.338], [1.093, 6.58, 19.27], [3.079, 1.601, 17.282], [4.598, 7.948, 17.692], [9.831, 5.234, 21.143], [6.328, 2.706, 21.344], [8.079, 3.821, 21.626], [2.831, 7.96, 21.348], [4.548, 4.087, 19.539], [4.635, 2.78, 17.963], [2.83, 1.236, 22.738], [8.071, 9.362, 19.35], [1.08, 7.626, 23.159], [6.594, 6.922, 17.994], [7.441, 1.254, 12.901], [8.376, 3.397, 13.73], [10.108, 10.549, 15.235], [1.114, 2.806, 17.658], [2.268, 6.609, 14.404], [2.906, 9.551, 13.853], [6.377, 10.008, 13.754], [10.174, 6.955, 13.648], [7.556, 5.372, 13.752], [1.873, 3.572, 15.116], [6.497, 5.319, 15.686], [6.244, 9.335, 17.365], [7.708, 3.266, 15.683], [2.869, 4.159, 17.522], [4.606, 9.244, 12.481], [7.773, 7.154, 15.687], [8.26, 7.292, 13.76], [3.912, 1.894, 15.043], [8.35, 9.491, 14.602]]}, "run_times": ["melt and quench of 2 cells with the learned potential PET-MAD, 64 runs (164 atoms): 2,374 to 6,176 s each on 4 vCPUs (AMD EPYC, Intel Xeon).", "r²SCAN relaxation, 128 runs (164 atoms): 116 to 1,543 s each on 16 vCPUs (AMD EPYC, Intel Xeon).", "HSE06 single point, 4 runs (164 atoms): 417 to 856 s each on 16 vCPUs (AMD EPYC, Intel Xeon)."]}